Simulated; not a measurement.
{"formula": "LaCuZnP2", "space_group": "P3m1", "property": "quasiparticle band gap", "method": {"name": "G₀W₀ from HSE06 with the DFT code's correction for the incomplete basis and the self-energy's off-diagonal terms, without phonons or spin–orbit coupling, but for the values that name the coupling", "program": "The DFT code, with the basis correction and the off-diagonal terms from", "known_error": "In our tests on 40 compounds of Cu, G₀W₀ from HSE06 with the basis correction and the self-energy's diagonal alone missed 27 measured band gaps by 0.2 eV on average (by 5% in the median) and by 0.9 at worst, and was too wide in 20 and too narrow in 7. It lay from 0.15 eV above to 0.96 eV above the 13 measured optical gaps, which excitons can lower, and differed from them by 14% in the median. Spin–orbit coupling was included in 1 of those tests."}, "notes": ["For the gap with spin–orbit coupling, each band edge is moved as the coupling moves it in r²SCAN."], "values": {"band_gap_eV": 0.59, "gap_type": "indirect", "valence_top_at": "Γ", "conduction_bottom_at": "L", "least_direct_gap_eV": 1.38, "least_direct_gap_at": "Γ", "numerical_error_eV": 0.25, "quasiparticle_weight_at_valence_top": 0.76, "quasiparticle_weight_at_conduction_bottom": 0.78, "gap_between_the_same_states_in_HSE06_eV": 0.49, "gap_between_the_same_states_with_bare_exchange_eV": 5.1, "band_gap_with_spin_orbit_eV": 0.58, "least_direct_gap_with_spin_orbit_eV": 1.37}, "structure": {"cell": {"a": 4.055, "c": 6.789}, "sites": [["La", "1a", 0, 0, 0], ["Cu", "1b", "1/3", "2/3", 0.349], ["Zn", "1c", "2/3", "1/3", 0.6084], ["P", "1b", "1/3", "2/3", 0.7153], ["P", "1c", "2/3", "1/3", 0.2556]], "relaxed_in": "r²SCAN", "starting_structure": "a calculated one from the Alexandria database"}, "ground_state": {"method": "r²SCAN", "program": "dft", "energy_above_hull_meV_per_atom": 0, "band_gap_eV": 0.26, "magnetic_order": "none"}, "notes_on_the_results": {"notes": ["On 144 k-points, with the screening and the empty bands cut off at 100 eV, G₀W₀'s gap is an unconverged 0.27 eV between the two states that form the edges with the basis correction, but before the bands mix. Extrapolating the mesh, from 72 and 144 points, changes that by +0.02 eV. The DFT code's own correction for the incomplete basis, taken from two further runs on that finer mesh, one without it and one with it and with the program's own choice of bands and screening cutoff, changes it by +0.29 eV. The self-energy's off-diagonal terms, which let the bands mix, are from one more run on that mesh, with more bands, and change the gap by +0.01 eV. The numerical error is about ±0.25 eV, mostly from the basis. The basis's share of that error isn't measured for this crystal, but is taken as 40% of the correction, and at least 0.25 eV. That of the mixing is taken as 1% of the gap.", "HSE06 can mix the empty f levels of La with the d levels, which the off-diagonal terms can undo.", "The weights Z, the gaps between the same states and any remark on the bands' order are for the states before they mix.", "The compact d and f levels of Cu, La and Zn converge very slowly with the basis in GW, so where they form a band edge, the gap rests on the DFT code's correction for that basis, and may be off by a few tenths of an eV. Its accuracy isn't established for Zn, where the error may be larger.", "Spin–orbit coupling changes r²SCAN's gap by under 0.02 eV.", "The quasiparticle equation is linearised, but for the off-diagonal terms' effect, which is the difference between its roots with and without them. The weights Z are from the runs without the basis correction.", "The DFT code gives the quasiparticle levels and their correction for the basis, and our own scripts extrapolate them in k-points and interpolate them onto a denser mesh of k-points."]}, "run_times": {"this_property": ["G₀W₀@HSE06 quasiparticle energies with their ground state (5 atoms, 72 k-points, 246 bands, 100 eV screening cutoff): 60 s on 4 vCPUs (Intel Xeon).", "G₀W₀@HSE06 quasiparticle energies with their ground state (5 atoms, 144 k-points, 246 bands, 100 eV screening cutoff): 34 s on 16 vCPUs (AMD EPYC).", "r²SCAN single point with band energies (5 atoms, 288 k-points, bands at 25 k-points): 9 s on 4 vCPUs (Intel Xeon).", "G₀W₀@HSE06 quasiparticle energies without the basis correction, with their ground state (5 atoms, 144 k-points, 246 bands, 100 eV screening cutoff): 3.5 min on 4 vCPUs (Intel Xeon).", "G₀W₀@HSE06 quasiparticle energies with the basis correction, with their ground state (5 atoms, 144 k-points, 173 bands, 100 eV screening cutoff): 3.6 min on 4 vCPUs (Intel Xeon).", "G₀W₀@HSE06 quasiparticle energies with the basis correction and off-diagonal terms, with their ground state (5 atoms, 144 k-points, 215 bands, 100 eV screening cutoff): 7.5 min on 4 vCPUs (Intel Xeon).", "r²SCAN+SOC single point with band energies (5 atoms, 196 k-points, with a search for the band edges over many further k-points): 7 s on 16 vCPUs (AMD EPYC).", "Together these used 74 vCPU-minutes."]}}